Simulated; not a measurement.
{"film": "amorphous InGaZnO₄ (cooled at 270 K/ps)", "defect": "a proton", "series": "Protons in whole cells of amorphous In–Ga–Zn oxides, from film to film", "method": "Plane-wave PAW DFT in our DFT code, at the one k-point (¼, ¼, ¼) and at the film's own fixed lattice. r²SCAN found the structures, with the middle of a smooth cutoff at 330 eV in the searches and then at 540 eV. HSE06, DD-PBE0 and HISS are single points at those structures, at 510 eV. DD-PBE0 has 1/ε∞ = 0.279 of exact exchange, by the film's calculated ε∞, and HISS is a double range-separated hybrid. An even number of electrons was relaxed without spin, and then tested for a lower magnetic state in r²SCAN, but not in the hybrids. \"HSE06, relaxed\" has each structure converged again in HSE06. The search alone was at the k-point (½, ½, ½). A site is named by the metals about its O in the perfect film. The proton was relaxed from three starts on every O, and from more on the lower ones, with no anneal of the film. The hydride was relaxed in holes throughout the cell, and again about the lowest. A minimum or a hop wasn't kept if its atoms that move over 0.5 Å are 20 or more, and form a chain across the cell, and so join their own images. A glass can relax for good when it's disturbed. So at low or limiting minima the defect was undone and the film relaxed, and any gain of over 0.05 eV was added back there, and at each minimum that is nearer to that film than to the first. That test can miss a gain, so a low site may still owe some of its depth to one. It can also find a gain that a form hadn't taken, which puts that form too high. At −1, H was also searched throughout the cell as a hydroxyl beside two electrons that metals trap, mostly by drawing two metals together as the O between them made way. That search was at (¼, ¼, ¼), and passed over any form whose undoing left the glass itself lower. Each such form has its own correction for images. It had no hops, so how fast it arises is unknown. Hops between those minima were then tried in rounds, the likeliest to carry the flow first, by nudged elastic bands or from guessed saddles, and each saddle was converged and relaxed down both sides. It gets the lesser of their gains, and lies no lower than either. A converged elastic band also joins its own ends, at its top, and a low one that failed to was run longer, with twice the images. A band can step over a narrow saddle or a gain, or pass through a minimum or a hop that spans the cell, and so may join its ends too low. The search paired only minima whose O lie within 3.5 Å in the perfect film, and tried at most two hops between two O. But the film can shift two O together, so a last stage also allowed pairs whose O lie further apart, and any hop that was guessed to be low. It tried those that were likely to lower the way across, in up to six rounds. The long-range barrier is the top of the lowest way that was found from a site to its own periodic image, over the cell's lowest site, without the zero-point energy. The diffusivity D is that of one defect in equilibrium on the whole periodic network, as the mean of three axes. The search aims at the lowest way in any direction, so D is often that of one channel, which repeats from cell to cell. Rates are from harmonic transition-state theory with quantum modes and no thermal expansion, times Skodje and Truhlar's tunnelling factor for a parabolic barrier. A prefactor is one saddle's rate divided by exp(−barrier/kT), so it includes the zero-point energy, which the barrier leaves out. Every method's rate has r²SCAN's prefactor, in which any other mode within 15 cm⁻¹ of zero counts as 15. The modes are the whole cell's, at the search's settings. A site's share of the time includes its vibrations' free energy, and a rate from the lowest site counts only for that site's share. Only the sites and saddles that matter most were converged at 540 eV, and have their own hybrids and modes. The rest keep the search's energies, moved as those moved on average, though a hybrid can reorder them by a few tenths of an eV. A linear fit of ours, of the hybrids' energies to interatomic distances, then picked any further minima of charge +1 that a hybrid might put under the lowest, and up to three of those were converged too. One was passed over if it lay in another relaxed film, or if its own or a neighbour's undoing showed a gain in r²SCAN, or by that fit one of over half its depth in a hybrid. No value is the fit's. It also picked saddles to converge, where their assumed heights made a hybrid's way across seem too low or too high. A step's free energy is never taken as lower than that of either end. Where unconverged minima more than halved D in that way, the weightiest were converged too. A missed hop would make D too low, and a missed deeper site too high. A real film also has rarer and deeper sites than one cell, and other defects that trap, so fewer defects should move more slowly there. A formation energy has the Fermi level at the same method's conduction edge, with the atoms at rest, counts O from ½O₂ and H from ½H₂, and has Kumagai and Oba's correction for a charge's images, as the mean over the cell's converged structures at that charge. The level is the Fermi level at which the lowest forms that were found at the two charges tie, wherever they lie in the cell. It's counted from that edge, so one in the gap is negative. D at the edge is for the Fermi level at the conduction edge, if the proton freely becomes the cell's lowest hydride or, where that was searched, its lowest hydroxyl beside two trapped electrons, which are assumed not to move. It counts H's own three modes in each. A hydride can in fact hop, which may raise it by several decades where the (+1/−1) level is in the gap, while a lower form at −1 would lower it. In, Ga and Zn count as bonded to O within 2.65, 2.35 and 2.5 Å, and to H within 2.45, 2.2 and 2.25. A bond to O is broken or made if it passes that by 0.15 Å on both sides.", "film's_making": "The film is modelled by 8 cubic, periodic and stoichiometric cells of 168 atoms, with no surface and no hydrogen of their own. A learned potential cooled each from a melt, at 270 K/ps from 1,900 to 700 K, at no pressure. r²SCAN relaxed the cells to zero pressure, though a cube keeps a shear stress of about 1 GPa, and aged them: it put a vacancy (neutral, and +2) or a proton at each O, or a hydride beside each metal atom, relaxed, undid that and relaxed again, and kept any form that was over 0.04 eV lower with no O–O or metal–metal bond. A wider search can still find lower ones. A sputtered or ALD film isn't made so, and its structure may differ.", "known_errors": "In six cells of different compositions, r²SCAN's search went on with more starts at every O and about 70% more hops, but within its limits on which minima it pairs. That moved the barrier by at most 0.04 eV (3%), and D at 300 °C by at most 0.4 of a decade. An anneal by a learned potential, of 32 ps at up to 900 K, then led to a deeper site in two, by 0.12 and 0.18 eV (9 and 15% of the barrier, and about a decade in D), or in all six, by up to 0.5, if changes that span the cell count. In 14 cells the lowest site and the two weightiest saddles were converged again in a cell eight times as large, in r²SCAN at the lower cutoff and with no new search. The heights of 27 saddles moved by 0.12 eV (root mean square; 9% of the mean barrier), and by up to 0.3, while 1 didn't converge. None of those cells was of lowered density. Some of a site's depth in a hybrid may be a gain of the film's that r²SCAN lacks. The remaining tests were of single hops in such films. At the full cutoff and with opposite finite differences, 12 hops' r²SCAN prefactors moved by 0.08 of a decade (root mean square; 20%), but the harmonic approximation itself wasn't tested. At the same structures, 31 r²SCAN barriers differed in VASP by 0.05 eV (root mean square; 6%). Against the RPA at the same structures, 36 barriers of defects with H were on average 12% lower in r²SCAN, and 7 to 8% in HSE06 and DD-PBE0, while HISS's scattered by 12%. For 24 of bare vacancies, the root mean square difference was 5% in HSE06 and DD-PBE0, 10% in r²SCAN and 14% in HISS.", "lab_check": "For H⁺ in crystalline In₂O₃, HSE06's diffusivity at 450 °C was 6 times the measured one, within our bar of 30 times, but its activation energy was 44% (0.21 eV) too high, which misses our bar of 25%. In amorphous InGaZnO₄, HSE06's diffusivity (a geometric mean of eight cells) was off from four measured ones by a factor of 12 (from the logarithms' root mean square), within the bar of 30, being about 12 times too low at 100 °C and 19 times too high at 400. Its activation energy was 54% (0.44 eV) over the slope through those four, which misses the bar of 25%, and the other methods' were 46 to 68% over. The search was widened after the first comparison, in which HSE06 had a factor of 14 and 61%. The four are from one study, by way of a later paper's figure, of films rich in H whose ratio we took to be 1:1:1, and don't lie on one line: deuterium's slope up to 200 °C is 0.89 eV, and H's from 300 °C is 1.29. In crystalline ZnO, where we set no bar as measured slopes disagree, HSE06's diffusivity at 300 °C was about 85 times two measured ones, which traps may lower. Models of films' anneals and transistors' drift that were built on like calculations have missed their tests against measurements.", "cell": {"name": "cell 6", "atoms": "In24 Ga24 Zn24 O96", "side_Å": 12.91, "film's_density_g/cm³": 5.75, "defects_per_cm³": "5e+20"}, "search": "432 relaxations and 374 tried hops (14 of them in the last stage) gave 409 minima and 328 saddles that were kept. Of those, 7 sites and 17 tops were converged at 540 eV and kept, which in r²SCAN at 300 °C have 95% of the defect's time and 71% of the resistance. The main ones are given.", "lowest_sites": [{"site": "O 152 (InZn2)", "hydrogen": [{"nearest_O_Å": 0.974, "next_O_Å": 2.17, "between_those_O_Å": 3.1, "nearest_O's_metals": "Zn at 1.95 Å (4 O), In at 2.22 Å (6 O), Zn at 2.24 Å (5 O)", "Bader_charge_e": 0.59}], "film's_change": {"furthest_move": "Zn by 0.66 Å", "move_over_0.5_Å": "1 Zn and 2 O", "bonds_broken": "1 In–O and 1 Zn–O", "bonds_made": "1 In–O and 2 Zn–O"}, "over_the_lowest_eV": {"r²SCAN": 0.0, "HSE06": 0.03, "DD-PBE0": 0.06, "HISS": 0.21, "HSE06, relaxed": 0.06}, "share_of_the_defect's_time_in_r²SCAN": {"100 °C": "50%", "400 °C": "32%"}}, {"site": "O 152 (InZn2)", "hydrogen": [{"nearest_O_Å": 0.974, "next_O_Å": 2.18, "between_those_O_Å": 3.1, "nearest_O's_metals": "Zn at 1.95 Å (4 O), In at 2.22 Å (6 O), Zn at 2.25 Å (5 O)", "Bader_charge_e": 0.6}], "film's_change": {"furthest_move": "Zn by 0.61 Å", "move_over_0.5_Å": "1 Zn and 1 O", "bonds_broken": "1 Zn–O", "bonds_made": "2 Zn–O"}, "over_the_lowest_eV": {"r²SCAN": 0.04, "HSE06": 0.12, "DD-PBE0": 0.17, "HISS": 0.37, "HSE06, relaxed": 0.16}, "share_of_the_defect's_time_in_r²SCAN": {"100 °C": "40%", "400 °C": "42%"}}, {"site": "O 142 (InZn2)", "hydrogen": [{"nearest_O_Å": 0.978, "next_O_Å": 1.87, "between_those_O_Å": 2.82, "nearest_O's_metals": "Zn at 1.95 Å (4 O), In at 2.17 Å (6 O)", "Bader_charge_e": 0.59}], "film's_change": {"furthest_move": "Zn by 1.64 Å", "move_over_0.5_Å": "3 Zn, 1 O and 2 In", "bonds_broken": "3 In–O and 4 Zn–O", "bonds_made": "1 In–O and 3 Zn–O"}, "over_the_lowest_eV": {"r²SCAN": 0.11, "HSE06": 0.0, "DD-PBE0": 0.0, "HISS": 0.0, "HSE06, relaxed": 0.0}, "share_of_the_defect's_time_in_r²SCAN": {"100 °C": "0%", "400 °C": "1%"}}], "lowest_way_across_in_r²SCAN": {"steps": 16, "sites": "O 97 (InGaZn), O 147 (In3Zn), O 138 (In2Ga), O 82 (InZn3), O 79 (In3Zn), O 113 (InGaZn2), O 97 (InGaZn)"}, "limiting_steps": [{"step": "the proton turns on its O", "top": "a saddle", "sites": ["In2GaZn"], "H_moves_Å": 2.2, "film's_change": {"furthest_move": "O by 0.84 Å", "move_over_0.5_Å": "1 O", "bonds_broken": "1 In–O", "bonds_made": "1 In–O"}, "hydrogen": [{"nearest_O_Å": 0.968, "next_O_Å": 2.36, "between_those_O_Å": 3.09, "nearest_O's_metals": "Ga at 1.86 Å (4 O), In at 2.36 Å (5 O), Zn at 2.42 Å (5 O)", "Bader_charge_e": 0.58}], "atoms_within_3.5_Å_of_the_moving_H_xyz": "H 0.00 0.00 0.00; O 0.89 -0.27 0.28; Zn -0.54 0.05 2.21; O -1.00 2.13 -0.22; Ga 2.32 0.72 -0.39; In 0.00 -1.08 -2.38; O -1.86 -1.15 -1.48; O 0.51 1.65 2.25; O -0.23 -1.99 2.06; Ga -0.01 2.27 -1.76; O 0.65 -2.63 -1.24; O 1.68 2.34 -1.00; O -0.15 0.87 -2.93; In 1.74 -2.16 1.40; O 2.45 -0.39 -1.91; O -2.37 0.93 1.85; Zn -0.32 3.11 1.35; Ga -2.83 1.96 0.09", "imaginary_wavenumber_cm⁻¹": 302, "over_the_lowest_site_eV": {"r²SCAN": 1.3, "HSE06": 1.35, "DD-PBE0": 1.4, "HISS": 1.53, "HSE06, relaxed": 1.39}, "prefactor_from_r²SCAN's_lowest_site_THz": {"100 °C": 7.0, "200 °C": 6.6, "300 °C": 6.4, "400 °C": 6.3}, "share_of_the_network's_resistance_in_r²SCAN": {"100 °C": "34%", "400 °C": "16%"}}, {"step": "the proton moves to another O", "top": "a saddle", "sites": ["InGaZn", "In2Zn2"], "H_moves_Å": 1.36, "film's_change": {"furthest_move": "O by 0.57 Å", "move_over_0.5_Å": "1 O", "bonds_made": "1 In–O"}, "hydrogen": [{"nearest_O_Å": 1.193, "next_O_Å": 1.24, "between_those_O_Å": 2.44, "nearest_O's_metals": "Ga at 1.83 Å (4 O), Zn at 2.01 Å (4 O)", "Bader_charge_e": 0.61}], "atoms_within_3.5_Å_of_the_moving_H_xyz": "H 0.00 0.00 0.00; O 0.99 0.42 0.51; O -1.04 -0.45 -0.50; Zn -0.10 0.80 2.16; In 0.30 -1.07 -2.02; Zn -1.85 1.28 -1.18; O 0.49 -2.72 -0.19; O -1.89 1.23 1.63; Ga 2.61 0.97 -0.15; Zn -2.53 -0.60 1.14; O -0.52 0.91 -2.69; O -0.55 2.90 -0.85; In 0.17 -2.52 1.98; O 0.44 -0.69 3.22; Ga 0.56 2.34 -2.33; O -1.84 -2.45 1.42; O 2.22 1.96 -1.70", "imaginary_wavenumber_cm⁻¹": 830, "over_the_lowest_site_eV": {"r²SCAN": 1.31, "HSE06": 1.35, "DD-PBE0": 1.4, "HISS": 1.57, "HSE06, relaxed": 1.39}, "prefactor_from_r²SCAN's_lowest_site_THz": {"100 °C": 26.0, "200 °C": 12.0, "300 °C": 7.4, "400 °C": 5.3}, "share_of_the_network's_resistance_in_r²SCAN": {"100 °C": "12%", "400 °C": "8%"}, "sets_the_barrier_in": ["HSE06", "HSE06, relaxed"]}, {"step": "the proton moves to another O", "top": "a saddle", "sites": ["In2Zn2", "InGa2Zn"], "H_moves_Å": 1.61, "film's_change": {"furthest_move": "In by 0.50 Å", "bonds_made": "1 In–O"}, "hydrogen": [{"nearest_O_Å": 1.198, "next_O_Å": 1.32, "between_those_O_Å": 2.49, "nearest_O's_metals": "Zn at 1.97 Å (4 O), Zn at 2.01 Å (5 O), In at 2.24 Å (6 O)", "Bader_charge_e": 0.61}], "atoms_within_3.5_Å_of_the_moving_H_xyz": "H 0.00 0.00 0.00; O -1.03 0.60 0.12; O 1.06 -0.61 -0.49; Zn 0.02 2.25 0.23; In -0.23 -2.11 -1.32; Zn -1.97 0.56 -1.66; O 0.45 1.70 2.12; O 1.68 2.13 -0.69; Ga 2.60 0.38 -1.15; O -0.97 -2.83 0.48; O -2.13 -1.45 -1.82; In -2.82 1.00 1.41; Zn -1.63 -2.19 2.13", "imaginary_wavenumber_cm⁻¹": 1115, "over_the_lowest_site_eV": {"r²SCAN": 1.51, "HSE06": 1.69, "DD-PBE0": 1.78, "HISS": 2.09, "HSE06, relaxed": 1.69}, "prefactor_from_r²SCAN's_lowest_site_THz": {"100 °C": 4800.0, "200 °C": 1300.0, "300 °C": 650.0, "400 °C": 400.0}, "share_of_the_network's_resistance_in_r²SCAN": {"100 °C": "9%", "400 °C": "4%"}}, {"step": "the film rearranges about the defect", "top": "a saddle", "sites": ["InGaZn"], "H_moves_Å": 0.27, "film's_change": {"furthest_move": "Ga by 1.08 Å", "move_over_0.5_Å": "1 Ga and 1 Zn", "bonds_broken": "1 Ga–O and 1 Zn–O", "bonds_made": "1 Ga–O and 1 Zn–O"}, "hydrogen": [{"nearest_O_Å": 0.986, "next_O_Å": 1.84, "between_those_O_Å": 2.82, "nearest_O's_metals": "Ga at 1.90 Å (4 O), Zn at 2.18 Å (4 O), In at 2.64 Å (6 O)", "Bader_charge_e": 0.59}], "atoms_within_3.5_Å_of_the_moving_H_xyz": "H 0.00 0.00 0.00; O 0.53 -0.72 0.41; O -0.91 1.48 -0.58; Ga 2.30 -0.21 -0.03; Zn -0.56 -0.50 2.29; Zn -2.33 -0.09 -1.00; O 1.88 0.73 -1.59; Ga 0.28 0.89 -2.43; O -0.96 -0.42 -2.40; In -0.38 2.31 1.23; In -0.13 -2.35 -1.56; O -1.94 -2.07 -0.55; O -2.35 -0.11 1.78; O 0.36 1.14 2.76; O 1.52 2.96 0.58", "imaginary_wavenumber_cm⁻¹": 122, "over_the_lowest_site_eV": {"r²SCAN": 1.3, "HSE06": 1.38, "DD-PBE0": 1.44, "HISS": 1.65, "HSE06, relaxed": 1.43}, "prefactor_from_r²SCAN's_lowest_site_THz": {"100 °C": 0.91, "200 °C": 0.93, "300 °C": 0.93, "400 °C": 0.93}, "share_of_the_network's_resistance_in_r²SCAN": {"100 °C": "7%", "400 °C": "8%"}, "sets_the_barrier_in": ["r²SCAN"]}, {"step": "the proton turns on its O", "top": "a saddle", "sites": ["In2Zn2"], "H_moves_Å": 2.71, "film's_change": {"furthest_move": "O by 0.75 Å", "move_over_0.5_Å": "1 O"}, "hydrogen": [{"nearest_O_Å": 0.965, "next_O_Å": 2.11, "between_those_O_Å": 2.89, "nearest_O's_metals": "Zn at 1.94 Å (4 O), In at 2.08 Å (5 O)", "Bader_charge_e": 0.55}], "atoms_within_3.5_Å_of_the_moving_H_xyz": "H 0.00 0.00 0.00; O 0.54 -0.22 0.77; Zn -0.42 -0.14 -1.91; O -1.99 -0.28 -0.63; O -0.30 1.72 -1.48; In -0.92 0.42 2.10; Zn 2.43 0.21 0.64; O -0.15 -2.08 -1.57; O -1.81 2.16 0.93; In -2.44 1.69 -1.07; In 1.74 -2.68 -0.96; In -2.23 -2.28 -0.99", "imaginary_wavenumber_cm⁻¹": 490, "over_the_lowest_site_eV": {"r²SCAN": 1.34, "HSE06": 1.36, "DD-PBE0": 1.4, "HISS": 1.55, "HSE06, relaxed": 1.39}, "prefactor_from_r²SCAN's_lowest_site_THz": {"100 °C": 11.0, "200 °C": 11.0, "300 °C": 11.0, "400 °C": 11.0}, "share_of_the_network's_resistance_in_r²SCAN": {"100 °C": "2%", "400 °C": "4%"}, "sets_the_barrier_in": ["DD-PBE0", "HISS"]}], "long-range_barrier_eV": {"r²SCAN": 1.3, "HSE06": 1.35, "DD-PBE0": 1.4, "HISS": 1.55, "HSE06, relaxed": 1.39}, "its_range_across_methods": {"eV": 0.25, "percent_of_their_mean": 18}, "that_barrier_plus_the_lowest_site's_formation_energy_eV": {"r²SCAN": -0.04, "HSE06": 0.11, "DD-PBE0": 0.51, "HISS": 0.4, "HSE06, relaxed": 0.15}, "level_(+1/−1)_between_the_lowest_forms,_with_H⁻_alone_at_−1,_from_the_conduction_edge_eV": {"r²SCAN": 1.13, "HSE06": 0.99, "DD-PBE0": 0.59, "HISS": 0.71, "HSE06, relaxed": 0.96}, "that_level_with_the_lower_of_H⁻_and_a_hydroxyl_beside_two_trapped_electrons_eV": {"r²SCAN": 0.62, "HSE06": 0.41, "DD-PBE0": 0.03, "HISS": 0.17, "HSE06, relaxed": 0.39}, "methods_agree_on_that_one's_sign": true, "diffusivity": {"100 °C": {"log10_of_D_in_cm²/s": {"r²SCAN": -19.1, "HSE06": -19.4, "DD-PBE0": -19.6, "HISS": -21.3, "HSE06, relaxed": -19.5}, "range_in_decades": 2.2, "log10_of_D_at_the_edge": {"r²SCAN": -19.1, "HSE06": -19.4, "DD-PBE0": -19.7, "HISS": -21.3, "HSE06, relaxed": -19.5}, "proton's_over_deuteron's_in_r²SCAN": 1.9}, "200 °C": {"log10_of_D_in_cm²/s": {"r²SCAN": -15.5, "HSE06": -15.7, "DD-PBE0": -15.9, "HISS": -17.0, "HSE06, relaxed": -15.8}, "range_in_decades": 1.6, "log10_of_D_at_the_edge": "the same", "proton's_over_deuteron's_in_r²SCAN": 1.7}, "300 °C": {"log10_of_D_in_cm²/s": {"r²SCAN": -13.1, "HSE06": -13.3, "HISS": -14.3, "HSE06, relaxed": -13.4}, "range_in_decades": 1.2, "log10_of_D_at_the_edge": "the same", "proton's_over_deuteron's_in_r²SCAN": 1.6}, "400 °C": {"log10_of_D_in_cm²/s": {"r²SCAN": -11.5, "HSE06": -11.7, "DD-PBE0": -11.8, "HISS": -12.4, "HSE06, relaxed": -11.7}, "range_in_decades": 0.9, "log10_of_D_at_the_edge": "the same", "proton's_over_deuteron's_in_r²SCAN": 1.5}}, "Arrhenius_fit_of_D": {"activation_energy_eV": {"r²SCAN": 1.26, "HSE06": 1.28, "DD-PBE0": 1.31, "HISS": 1.47, "HSE06, relaxed": 1.3}, "log10_of_D0_in_cm²/s": {"r²SCAN": -2.1, "HSE06": -2.1, "DD-PBE0": -2.0, "HISS": -1.4, "HSE06, relaxed": -1.9}}, "notes": ["The defect was undone at 76 minima of charge +1, and the film gained under 0.05 eV at each.", "At 1 of the converged sites and tops the run in relaxed HSE06 failed or moved away, so the HSE06 single point stands in, plus the others' mean change on relaxing."], "run_times": ["rough r²SCAN relaxations of a search, in our DFT code, 73 runs (168 atoms): 30 to 245 s each on 4 vCPUs (AMD EPYC, Intel Xeon).", "rough r²SCAN searches for saddles, from guesses or nudged elastic bands, with their descents, in our DFT code, 120 runs (169 atoms): 693 to 5,738 s each on 4 vCPUs (AMD EPYC, Intel Xeon).", "rough r²SCAN nudged elastic bands with twice the images, and their saddles and descents, in our DFT code, 2 runs (169 atoms): 451 to 896 s each on 8 vCPUs (AMD EPYC).", "rough r²SCAN searches for saddles, from guesses or nudged elastic bands, with their descents, in our DFT code, 14 runs (169 atoms): 94 to 1,095 s each on 8 vCPUs (AMD EPYC, Intel Xeon).", "rough r²SCAN relaxations of a search, in our DFT code, 9 runs (168 atoms): 36 to 193 s each on 8 vCPUs (AMD EPYC, Intel Xeon).", "r²SCAN relaxation and single point, in our DFT code, 6 runs (169 atoms): 13 to 19 s each on one H200.", "single points in HSE06, DD-PBE0, HISS, with the search for lower states, in our DFT code, 19 runs (169 atoms): 37 to 60 s each on one H200.", "HSE06 relaxation and single point, in our DFT code, 7 runs (169 atoms): 20 to 31 s each on one H200.", "the whole cell's rough r²SCAN force constants, by finite differences, in our DFT code, 19 runs (169 atoms): 130 to 181 s each on one H200.", "r²SCAN relaxation and single point, in our DFT code (169 atoms): 14 s on one H100.", "r²SCAN saddle search and single point, in our DFT code, 12 runs (169 atoms): 13 to 29 s each on one H200.", "HSE06 saddle search and single point, in our DFT code, 11 runs (169 atoms): 27 to 37 s each on one H200.", "the molecule H₂ in each method, in our DFT code (2 atoms): 52 s on one H200.", "r²SCAN saddle search and single point, in our DFT code, 4 runs (169 atoms): 337 to 439 s each on 8 vCPUs (AMD EPYC, Intel Xeon).", "single points in HSE06, DD-PBE0, HISS, with the search for lower states, in our DFT code, 5 runs (169 atoms): 42 to 53 s each on one H100.", "HSE06 saddle search and single point, in our DFT code, 4 runs (169 atoms): 30 to 34 s each on one H100.", "the whole cell's rough r²SCAN force constants, by finite differences, in our DFT code, 4 runs (169 atoms): 142 to 160 s each on one H100.", "r²SCAN relaxation and single point, in our DFT code (169 atoms): 325 s on 8 vCPUs (Intel Xeon).", "HSE06 relaxation and single point, in our DFT code (169 atoms): 27 s on one H100."]}